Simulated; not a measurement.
{"formula": "ZnInGaO4", "space_group": "R3m", "property": "a dopant's or impurity's charge states, levels and formation energy", "of": {"defect": "P on In's site"}, "series": ["Guests on In's site in ZnInGaO4 (R3m)", "P on In's site in different crystals"], "results": {"r²SCAN": {"method": {"name": "r²SCAN supercell at one k-point, searched from several starting structures in PBEsol, corrected for its size, and set against HSE06's band edges, with the energies of the states that are stable or nearly so from a larger supercell of 175 atoms", "program": "VASP 6.6.1 for the supercells and the alignment of the band edges, and our DFT code for the host's permittivities, gap in HSE06 and competing phases, with our own scripts for the search, the relaxations and the size correction", "known_error": "As it's run here, against 16 measured levels of s and p elements on a site (12 in Si or Ge), this method was 0.09 eV off on average, or 7% of the gap (34% at worst), where guessing mid-gap is 31% off. That passed our mark. It gave no value for 2 more. The tests of the method as it's run here weren't blind: the calculation, and our rules for which values count, were refined after results on those cases had been seen, though nothing was fitted to them. Formation energies were checked only for 8 interstitial 3d metals in Si, and were 0.43 eV (16%) from measured ones on average, and mostly too low.", "formation_energies": "They are VASP's, all raised by 0.03 eV, which is our DFT code's difference from it on single points at a charge of +2, each with its own elements. That is because VASP's PAW files here are lighter."}, "values": {"host_band_gap_in_HSE06_eV": 3.03, "stable_charges": [2, 1, 0], "further_charges_may_be_stable": true, "transition_levels": [{"charges": "+2/+1", "rests_on": "a hydrogen-like model with r²SCAN's band mass", "above_valence_band_eV": 2.92, "below_conduction_band_eV": 0.11, "kind": "shallow donor"}, {"charges": "+1/0", "rests_on": "a hydrogen-like model with r²SCAN's band mass", "above_valence_band_eV": 3.0, "below_conduction_band_eV": 0.03, "kind": "shallow donor"}], "formation_energy_with_fermi_level_at_valence_band_top_eV": {"+2": -1.92, "+1": 0.99, "0": 3.99}, "formation_energy_with_fermi_level_in_mid_gap_eV": 1.11, "growth_for_these_energies": {"favours_the_defect": "most", "chemical_potentials_from_elements_at_0_K_eV": {"P": -1.35, "In": -0.02}, "in_equilibrium_with": ["the phases into which the crystal would decompose, in its place", "solid InO from Alexandria", "solid In₂O₃ from the Materials Project", "solid In₂O(PO₄) from the Materials Project"]}}, "bader_charges": {"method": "Bader's partition of r²SCAN's density in our DFT code, on VASP's structures and spins, in units of e. They are usually much smaller than formal charges.", "by_the_cell's_charge": {"+2": {"guest": 3.57, "atom_that_it_replaces": 1.96, "nearest_neighbours": [{"element": "O", "count": 6, "mean_charge": -1.38, "in_the_perfect_crystal": -1.31}]}}}, "second_code": {"method": "Our DFT code repeated the stable states in r²SCAN as single points on VASP's structures and spins, with its own PAW files and its own energies of the elements. It then searched each for a lower electronic state, with the spin free and the atoms held. The structures, the band edges, any change in a larger supercell and any hydrogen-like estimate are taken from the first calculation, so those aren't checked.", "formation_energy_from_the_elements_in_mid_gap": {"VASP_eV": -0.25, "dft_eV": -0.22, "difference_as_percent": 13.4}, "search_by_charge": {"+2": "It found no state more than 0.05 eV lower."}}}, "HSE06": {"method": {"name": "HSE06 supercell at one k-point, with the atoms relaxed from where r²SCAN left them after a search in PBEsol, and corrected for its size, with r²SCAN's changes of energy in a larger supercell of 175 atoms", "program": "Our DFT code, after the semilocal runs in VASP 6.6.1, with our own scripts for the search, the relaxations and the size correction", "known_error": "As it's run here, against 18 measured levels of s and p elements on a site (13 in Si or Ge), this method was 0.08 eV off on average, or 9% of the gap (36% at worst), and mostly too high, where guessing mid-gap is 32% off. That passed our mark. The tests of the method as it's run here weren't blind: the calculation, and our rules for which values count, were refined after results on those cases had been seen, though nothing was fitted to them."}, "values": {"host_band_gap_eV": 3.06, "stable_charges": [2, 1, 0], "further_charges_may_be_stable": true, "transition_levels": [{"charges": "+2/+1", "rests_on": "a hydrogen-like model with r²SCAN's band mass", "above_valence_band_eV": 2.95, "below_conduction_band_eV": 0.11, "kind": "shallow donor"}, {"charges": "+1/0", "rests_on": "a hydrogen-like model with r²SCAN's band mass", "above_valence_band_eV": 3.03, "below_conduction_band_eV": 0.03, "kind": "shallow donor"}]}}, "DD-RSH-CAM": {"method": {"name": "DD-RSH-CAM supercell at one k-point, with the atoms relaxed from where r²SCAN left them after a search in PBEsol, and corrected for its size, with r²SCAN's changes of energy in a larger supercell of 175 atoms", "program": "Our DFT code, after the semilocal runs in VASP 6.6.1, with our own scripts for the search, the relaxations and the size correction", "known_error": "As it's run here, against 16 measured levels of s and p elements on a site (13 in Si or Ge), this method was 0.10 eV off on average, or 10% of the gap (42% at worst), and mostly too high, where guessing mid-gap is 31% off. That passed our mark. It gave no value for 2 more. The tests of the method as it's run here weren't blind: the calculation, and our rules for which values count, were refined after results on those cases had been seen, though nothing was fitted to them."}, "values": {"stable_charges": null, "transition_levels": null}}}, "agreement": "The functionals r²SCAN and HSE06 agree that this defect can turn positive (a donor level), and that it is stable at a charge of +2, +1 and 0. A level counts here however deep it is, and needn't dope the crystal. Further charges may be stable in each. The defect has no settled list of charges in DD-RSH-CAM. Of the levels that can be compared, (+2/+1) differs most: r²SCAN and HSE06 make it shallow by the same hydrogen-like model, and differ by under 1% of the gap. Levels that aren't settled in DD-RSH-CAM are left out of this comparison, and may differ more. These results aren't independent: the hybrids start from r²SCAN's structures and spins, or from each other's, and try no other charge, and r²SCAN takes HSE06's band edges.", "formation_energy_from_the_elements_in_mid_gap": {"about": "The guest comes from its element at 0 K, and any atom that it replaces returns to its own, so no compound limits their chemical potentials. The Fermi level is in the middle of HSE06's gap, and each method has its own lowest charge there. The elements have r²SCAN's structures and magnetic orders in each method, but for weak moments and moves worth under 0.05 eV, and any change that r²SCAN found in a larger supercell is added in each. Unless it's noted otherwise, the r²SCAN and rev-vdW-DF2 values are VASP's, shifted by our DFT code's difference from it on single points in r²SCAN. The HSE06 value comes from the same code and supercells as its levels, with no dispersion forces. The rev-vdW-DF2 value comes from single points in VASP on r²SCAN's structures and spins, at each charge within 0.5 eV of the lowest in r²SCAN. HSE06's and rev-vdW-DF2's formation energies haven't been checked against measurements.", "r²SCAN": {"program": "VASP, shifted towards our DFT code", "charge": 2, "energy_eV": -0.22}, "HSE06": {"program": "our DFT code", "charge": 2, "energy_eV": -0.69, "by_charge_with_fermi_level_at_valence_band_top_eV": {"+2": -3.75}}, "rev-vdW-DF2": {"program": "VASP, shifted towards our DFT code", "charge": 2, "energy_eV": -0.89}, "agreement": {"on_the_sign": "they agree", "spread_eV": 0.67, "spread_as_percent_of_the_mean_size": 112}}, "explaining_quantities": {"about": "These are for the first supercell, and the charges that came out stable, except those whose energy is only an estimate. Each functional relaxes from the last one's structure, and stops once it's predicted to gain under 8 meV more (16 in r²SCAN, after its first step), so distances may be a few hundredths of an Å off its own minimum, or still the last one's. One k-point can split bonds that should be equal, by as much as 6% for a soft centre in a narrow gap, and so a splitting of that size doesn't show a real distortion. A guest's move off its site may be false too. Orbitals are Kohn–Sham ones at the supercell's one k-point, which misses the band edges, and count from that functional's own valence-band top with no correction for the cell's charge, so they aren't transition levels. The nearest atoms needn't all be bonded.", "host_band_edges_on_r²SCAN's_structure_with_the_mean_potentials_aligned": {"r²SCAN": {"valence_band_top_eV": 0.0, "conduction_band_bottom_eV": 1.76}, "HSE06": {"valence_band_top_eV": -0.96, "conduction_band_bottom_eV": 2.07}}, "host_static_permittivity_in_r²SCAN_principal_values": [9.4, 9.4, 13.0], "r²SCAN": {"moments_and_shares": "within VASP's atomic spheres", "nearest_atoms_of_the_replaced_atom_Å": {"O": [2.18, 2.19, 2.19, 2.19, 2.19, 2.19]}, "by_charge": {"+2": {"nearest_atoms_Å": {"O": [1.78, 1.78, 1.78, 1.78, 1.79, 1.81]}, "guest_off_its_site_Å": 0.02, "largest_move_of_a_host_atom_Å": 0.44, "the_cell's_moment_μB": 0, "highest_filled_orbital": {"eV": -0.18, "percent_on_the_guest": 0}, "lowest_empty_orbital": {"eV": 2.42, "percent_on_the_guest": 2}}}}, "HSE06": {"moments_and_shares": "Hirshfeld's and Voronoi's, in our DFT code", "nearest_atoms_of_the_replaced_atom_Å": {"O": [2.18, 2.18, 2.18, 2.18, 2.19, 2.19]}, "by_charge": {"+2": {"nearest_atoms_Å": {"O": [1.77, 1.77, 1.77, 1.77, 1.78, 1.8]}, "guest_off_its_site_Å": 0.01, "largest_move_of_a_host_atom_Å": 0.43, "the_cell's_moment_μB": 0, "highest_filled_orbital": {"eV": -0.19, "percent_on_the_guest": 0}, "lowest_empty_orbital": {"eV": 3.74, "percent_on_the_guest": 1}}}}, "DD-RSH-CAM": {"moments_and_shares": "Hirshfeld's and Voronoi's, in our DFT code", "nearest_atoms_of_the_replaced_atom_Å": {"O": [2.18, 2.18, 2.18, 2.18, 2.19, 2.19]}, "by_charge": {"+2": {"is_settled": false, "nearest_atoms_Å": {"O": [1.76, 1.76, 1.76, 1.76, 1.77, 1.79]}, "guest_off_its_site_Å": 0.01, "largest_move_of_a_host_atom_Å": 0.44, "the_cell's_moment_μB": 0, "highest_filled_orbital": {"eV": -0.09, "percent_on_the_guest": 0}, "lowest_empty_orbital": {"eV": 5.23, "percent_on_the_guest": 1}}, "+1": {"is_settled": false, "nearest_atoms_Å": {"O": [1.76, 1.76, 1.76, 1.76, 1.76, 1.79]}, "guest_off_its_site_Å": 0.01, "largest_move_of_a_host_atom_Å": 0.45, "the_cell's_moment_μB": 1, "moment_on_the_guest_μB": 0.01, "highest_filled_orbital": {"eV": 4.19, "percent_on_the_guest": 1}, "lowest_empty_orbital": {"eV": 5.22, "percent_on_the_guest": 1}}}}}, "structure": {"host": {"relaxed_in": "r²SCAN", "relaxed_by": "our DFT code", "cell": {"a": 3.311, "c": 25.765}, "sites": [["Zn", "3a", 0, 0, 0], ["In", "3a", 0, 0, 0.2157], ["Ga", "3a", 0, 0, 0.4317], ["O", "3a", 0, 0, 0.0977], ["O", "3a", 0, 0, 0.3553], ["O", "3a", 0, 0, 0.5074], ["O", "3a", 0, 0, 0.9235]], "starting_structure": "a calculated one from the Materials Project"}, "defect_in_r²SCAN": {"supercell_vectors_Å": [[-4.966, -8.601, 0.0], [4.966, -8.601, 0.0], [-1.655, -4.779, 8.588]], "the_16_nearest_atoms_from_the_guest_by_charge_Å": {"+2": [["O", 0.01, -1.5, 0.96], ["O", 1.3, 0.73, 0.96], ["O", 0.0, 1.49, -0.97], ["O", -1.29, -0.75, -0.97], ["O", -1.29, 0.74, 0.99], ["O", 1.31, -0.76, -0.99], ["O", -0.01, 0.0, -3.25], ["In", -1.63, 2.83, -0.03], ["In", -3.27, -0.01, -0.03], ["In", 1.64, 2.83, -0.03], ["In", -1.64, -2.84, -0.03], ["In", 3.29, -0.02, -0.03], ["In", 1.66, -2.84, -0.03], ["Zn", 1.62, 0.9, 2.99], ["Zn", 0.02, -1.86, 2.98], ["Zn", -1.59, 0.91, 3.06]]}}}, "notes": {"on all the methods": ["Charges from +2 to 0 were calculated, in a supercell of 63 atoms whose images lie 9.9 Å apart. There, at one mean-value k-point, away from Γ, VASP relaxed 20 defect structures with PBEsol, and then, with r²SCAN, the best at each charge that the defect held. A relaxation stops, often at its first step in the second functional, once it is predicted to gain under 4 meV more in the first or 8 meV in the second (16 after its first step), and that gain is counted. One that runs out of steps may have up to 50 meV left. The size correction (after Kumagai and Oba) uses a static permittivity of 9.4 to 13.0 by axis. Of the structures in PBEsol, 8 began from random distortions, at charges of +2 and +1. Where PBEsol left other forms near the best there, the lowest few were relaxed in r²SCAN too. That stage found no clearly lower state that is counted.", "Every value leaves out spin–orbit coupling, which in r²SCAN narrows the host's gap by 0.02 eV (1%).", "The host was relaxed with its symmetry kept. On a coarser k-mesh that both codes took, VASP's gap with the supercell's PAW files differs from our DFT code's in HSE06 by −0.051 eV (−1.7%), and in DD-RSH-CAM by −0.065 eV (−1.5%). The conduction-band bottom is set by our DFT code's gap, so depths below it from VASP's cells would change by as much against VASP's own.", "DD-RSH-CAM's share of exact exchange comes from the electronic permittivity in r²SCAN, and wasn't made self-consistent. Fitted to the screening in the random-phase approximation on r²SCAN's bands, its inverse range is 1.45 Å⁻¹.", "The search can still miss a lower structure. In 91 settled defects of a random sample, twelve further random starting structures at each charge that they held lowered the least energy at some Fermi level by over 0.1 eV in 11, in r²SCAN's first supercell. The median of those falls was 0.4 eV (17% of the gap), and the largest 1.9 eV. Counting unstable charges too, 27 of 424 states fell by over 0.1 eV. This record's values include no such further random structures.", "To scale any error here, 0.1 eV is 3.3% of this crystal's gap in HSE06. The tests and other runs of ours that the methods' notes cite mostly used earlier builds of the programs."], "on r²SCAN": ["Aligned by the mean electrostatic potential, HSE06's valence-band top lies 0.96 eV below r²SCAN's, and its conduction-band bottom 0.32 eV above r²SCAN's, whose gap is 1.76 eV with the supercell's settings. Unless it is said below, a deep level stays put while those edges move, so its depth changes by that edge's shift.", "With r²SCAN, VASP also relaxed the states that are stable or nearly so in a larger supercell, of 175 atoms whose images lie 12.8 Å apart, and corrected them likewise. That changed their energies by −0.16 eV at +2. The results include those changes, while the structures are the first cell's. Any other charge takes the change of the nearest one that was repeated. Counting from the valence-band top, the first cell alone gave (+2/+1) shallow, about 0.11 eV from the conduction-band bottom by a hydrogen-like model; (+1/0) shallow, about 0.029 eV from the conduction-band bottom by a hydrogen-like model. A still larger cell might move the formation energy by up to as much again, either way.", "The level (+2/+1) is shallow: no deeper state of its electron was found by a search that began in PBEsol, and a hydrogen-like model with a calculated band mass of 0.23 free-electron masses binds it by roughly 0.11 eV. The level (+1/0) is shallow: no deeper state of its electron was found by a search that began in PBEsol, and a hydrogen-like model with a calculated band mass of 0.23 free-electron masses binds it by roughly 0.029 eV.", "At a charge of +2, it has 6 O at 1.78 to 1.81 Å, where In had 6 O at 2.19 Å.", "These energies put the crystal 22 meV per atom above its competing phases of other formulas, which is within the functional's error, so it is taken as level with them, which narrows the chemical potentials' range or fixes them.", "No run was made at a negative charge, since the search stops where PBEsol shows no level of the defect's own for more electrons, so such a state isn't ruled out.", "O₂ is taken as no richer than at 1000 K and 1 bar, and all else is at 0 K. With the Fermi level less than 0.96 eV above the valence-band top its energy is below zero, so it would form until it had pushed the Fermi level back.", "HSE06 often makes so wide a gap too narrow, by a few tenths of an eV or, in the widest, by over 2 eV, so levels may lie further from one edge or both than is given, and one just inside the true gap may be missed. The edges' error also passes into the formation energies of charged states, and of those with a shallow or localised carrier.", "The chemical potentials rest on energies at 0 K in r²SCAN, by our DFT code, of the elements, the host and any competing phases, each relaxed within its symmetry and searched for lower magnetic states in small cells. Those phases were picked from lists of known and predicted crystals by earlier calculations and learned potentials' estimates, so one may have been missed. Unmeasured cells that seem to be only the host with a little of the guest weren't counted.", "The potentials depend on a compound of which our lists have no measured structure. If it isn't really so stable, the defect would usually cost less.", "Only the nearest neighbours are listed, so longer bonds may be left out."], "on HSE06": ["Our DFT code then relaxed the perfect cell and three of the defect's structures in HSE06, on the same lattice. The perfect cell's atoms moved by up to 0.01 Å, which gained 0.02 eV, and the defect's structures were given the same moves beforehand. The valence-band top and the gap of 3.06 eV are HSE06's by our DFT code for the crystal's own cell, whose atoms were relaxed likewise, but on a k-mesh and with its symmetry kept. That widened the gap by 0.03 eV.", "At each structure's end our DFT code searched for a lower electronic state, with the net spin free. The atoms were held in that search, so it can miss a state that is lower only once they have moved. For the states that count it found none more than 0.03 eV lower.", "With r²SCAN, VASP also relaxed the states that are stable or nearly so in a larger supercell, of 175 atoms whose images lie 12.8 Å apart, and corrected them likewise. That changed their energies by −0.16 eV at +2. HSE06 wasn't run in that cell, and its energies at those charges are given the same changes. Any other charge takes the change of the nearest one that was repeated.", "As the Fermi level rises through the gap, the defect's charge goes from +2 to +1, then 0. (+2/+1) is shallow: no deeper state of its electron was found, and a hydrogen-like model with a calculated band mass of 0.23 free-electron masses binds it by roughly 0.11 eV. (+1/0) is shallow: no deeper state of its electron was found, and a hydrogen-like model with a calculated band mass of 0.23 free-electron masses binds it by roughly 0.029 eV. No negative state was found to be stable in the gap.", "Counting from the valence-band top, the study from r²SCAN's energies, in HSE06's gap of 3.03 eV on r²SCAN's structure, has (+2/+1) shallow, about 0.11 eV from the conduction-band bottom by a hydrogen-like model; (+1/0) shallow, about 0.029 eV from the conduction-band bottom by a hydrogen-like model.", "At a charge of +2, it has 6 O at 1.77 to 1.80 Å, where In had 6 O at 2.18 Å.", "In HSE06 some of the charge is in a band at a charge of +1 and 0, so those are left out.", "The defect's own relaxation in HSE06 gained 0.03 eV at +2.", "No run was made at a negative charge, since the search stops where PBEsol shows no level of the defect's own for more electrons, so such a state isn't ruled out.", "These further numbers aren't settled. States at a charge of +1 and 0 aren't counted, since some of the charge is in a band. If they are counted, then by HSE06's own states, at +2, +1 and 0, (+2/+1) lies 0.09 eV inside the conduction band, and (+1/0) lies 0.36 eV inside the conduction band. The energy of so spread an electron depends on the cell. At its one k-point, the perfect crystal's lowest empty level lies 0.99 eV above the conduction-band bottom, and the electron gains up to 0.18 eV by exchange with itself.", "A shallow level's depth isn't the hybrid's own, since the model takes the mass and permittivity that the study in r²SCAN used. HSE06 often makes so wide a gap too narrow, by a few tenths of an eV or, in the widest, by over 2 eV, so levels may lie further from one edge or both than is given, and one just inside the true gap may be missed.", "Only the nearest neighbours are listed, so longer bonds may be left out."], "on DD-RSH-CAM": ["Our DFT code then relaxed the perfect cell and three of the defect's structures in DD-RSH-CAM, on the same lattice. The perfect cell's atoms moved by up to 0.02 Å, which gained 0.06 eV, and the defect's structures were given the same moves beforehand. The valence-band top and the gap of 4.49 eV are DD-RSH-CAM's by our DFT code for the crystal's own cell, whose atoms were relaxed likewise, but on a k-mesh and with its symmetry kept. That widened the gap by 0.06 eV. DD-RSH-CAM's share of exact exchange falls from 100% at short range to 24% at long range, which is the inverse of the crystal's electronic permittivity, and is half way between at 0.3 Å.", "At each structure's end our DFT code searched for a lower electronic state, with the net spin free. The atoms were held in that search, so it can miss a state that is lower only once they have moved. For the states that count it found none more than 0.03 eV lower.", "With r²SCAN, VASP also relaxed the states that are stable or nearly so in a larger supercell, of 175 atoms whose images lie 12.8 Å apart, and corrected them likewise. That changed their energies by −0.16 eV at +2. DD-RSH-CAM wasn't run in that cell, and its energies at those charges are given the same changes. Any other charge takes the change of the nearest one that was repeated.", "Its levels in DD-RSH-CAM aren't settled, since at a charge of +1 a carrier has a wide orbital, which in so small a cell gains up to 0.5 eV too much by exchange with itself.", "Counting from the valence-band top, the study from r²SCAN's energies, in HSE06's gap of 3.0 eV, has (+2/+1) shallow, about 0.11 eV from the conduction-band bottom by a hydrogen-like model; (+1/0) shallow, about 0.029 eV from the conduction-band bottom by a hydrogen-like model.", "These further numbers aren't settled. By DD-RSH-CAM's own states, at +2, +1 and 0, (+2/+1) lies 0.20 eV below the conduction-band bottom. The energy of so spread an electron depends on the cell. At its one k-point, the perfect crystal's lowest empty level lies 1.03 eV above the conduction-band bottom, and the electron gains up to 0.48 eV by exchange with itself."]}, "run_times": ["HSE06 single point, with a search for lower states, in our DFT code (63 atoms): 171 s on 8 vCPUs (AMD EPYC).", "HSE06 relaxation, with a search for lower states, in our DFT code (63 atoms): 124 s on 8 vCPUs (AMD EPYC).", "HSE06 band edges of the host in our DFT code (7 atoms): 11 s on 16 vCPUs (AMD EPYC).", "HSE06 relaxation of the host's own cell in our DFT code (7 atoms): 36 s on 8 vCPUs (AMD EPYC).", "HSE06 band edges of the host in our DFT code (7 atoms): 19 s on 8 vCPUs (AMD EPYC).", "HSE06 relaxation, with a search for lower states, in our DFT code, 3 runs (63 atoms): 17 to 20 s each on one H200.", "DD-RSH-CAM single point, with a search for lower states, in our DFT code (63 atoms): 296 s on 8 vCPUs (AMD EPYC).", "DD-RSH-CAM relaxation, with a search for lower states, in our DFT code (63 atoms): 214 s on 8 vCPUs (AMD EPYC).", "DD-RSH-CAM band edges of the host in our DFT code (7 atoms): 19 s on 16 vCPUs (AMD EPYC).", "DD-RSH-CAM relaxation of the host's own cell in our DFT code (7 atoms): 60 s on 8 vCPUs (AMD EPYC).", "DD-RSH-CAM band edges of the host in our DFT code (7 atoms): 63 s on 8 vCPUs (Intel Xeon).", "DD-RSH-CAM relaxation, with a search for lower states, in our DFT code, 2 runs (63 atoms): 24 to 27 s each on one H200.", "DD-RSH-CAM relaxation, with a search for lower states, in our DFT code (63 atoms): 25 s on one H100.", "HSE06 single point of a reference in our DFT code, 2 runs (1 to 4 atoms): 20 to 26 s each on 8 vCPUs (AMD EPYC).", "r²SCAN single point, with a search for lower states, in our DFT code, 2 runs (63 atoms): 30 to 31 s each on 8 vCPUs (AMD EPYC).", "r²SCAN single point of a reference in our DFT code, 2 runs (1 to 4 atoms): 3 to 4 s each on 8 vCPUs (AMD EPYC)."]}